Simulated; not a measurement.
{"formula": "La5Sn3P", "space_group": "P6_3/mcm", "property": "relaxed structure and formation energy", "method": {"name": "r²SCAN", "program": "dft", "known_error": "On alloys and other crystals with few anions or none in our tests, it missed measured formation enthalpies by 0.05 eV per atom and volumes by 1.5% on average. Its competing phases and elements may have used any of our builds. Put on one zero, their energies agreed within 0.13 meV per atom in nine of ten, but about one magnetic run in fifty ended in another state."}, "notes": ["A learned potential took the relaxation's first steps, and DFT finished it. No distortion of lower symmetry was looked for, except any that an order of spins or orbitals brings, so the crystal may be unstable against one.", "The values with spin–orbit coupling rest on a further run, with no atom moved. All the others leave it out.", "The hull is built from a list of measured and predicted phases of these elements, in the same method. Most of those were relaxed by a learned potential and then loosely by DFT, which in a few left the potential's cell as it was.", "A label such as La1 counts that element's sites, in the structure's order.", "The formation energy is relative to double hcp La, grey Sn and black P (measured enthalpies usually start from red P or else from white P, which lies higher).", "Our list of phases has no other structure of this formula, so none was compared.", "r²SCAN puts grey tin, the reference for Sn, about 0.1 eV per atom too far below white tin, the metal (against the real difference in Mehl et al., arXiv:2010.07168). So a metal's formation energy can be about 0.1 eV too high for each Sn atom, as our fit to measured intermetallics also finds, with a wide scatter. That changes its energy above the hull only where elemental Sn is a competing phase."], "caution": "Some of these results are doubtful; see the notes after them.", "structure": {"cell": {"a": 9.583, "c": 7.318}, "sites": [["La", "4d", "1/3", "2/3", 0], ["La", "6g", 0.2385, 0, 0.25], ["Sn", "6g", 0.5977, 0, 0.25], ["P", "2b", 0, 0, 0]], "relaxed_in": "r²SCAN", "before_relaxation": {"source": "a guess, made by putting other elements into another crystal's structure, and relaxing or resizing it with learned potentials", "space_group": "P6_3/mcm", "cell": {"a": 9.597, "c": 7.222}, "sites": [["La", "4d", "1/3", "2/3", 0], ["La", "6g", 0.2401, 0, 0.25], ["Sn", "6g", 0.5951, 0, 0.25], ["P", "2b", 0, 0, 0]]}}, "values": {"formation_energy_eV_per_atom": -1.124, "energy_above_hull_meV_per_atom": 5, "cohesive_energy_eV_per_atom": 4.77, "band_gap_eV": 0.0, "states_at_fermi_level_per_eV_per_atom": 0.14, "unenhanced_sommerfeld_coefficient_mJ_per_K2_per_mol_of_atoms": 0.32, "density_g_per_cm3": 6.17, "volume_Å3_per_atom": 32.33, "magnetic_order": "none", "formation_energy_with_spin_orbit_eV_per_atom": -1.128, "band_gap_with_spin_orbit_eV": 0.0, "states_at_fermi_level_with_spin_orbit_per_eV_per_atom": 0.14, "dimensions_of_bonding": 3, "is_polar": false, "nearest_neighbours_Å": {"La–P": 2.93, "La–Sn": 3.36}, "neighbours": {"La1": "6 Sn at 3.45 Å and 8 La (2 at 3.66 and 6 at 4.16 Å)", "La2": "2 P at 2.93 Å (77° apart), 5 Sn (2 at 3.36, 1 at 3.44 and 2 at 3.98 Å) and 6 La (2 at 3.96 and 4 at 4.16 Å)", "Sn": "9 La (7 at 3.36 to 3.45 and 2 at 3.98 Å)", "P": "6 La at 2.93 Å [PLa₆ octahedron, angles 85 to 95°]"}, "lowest_mixture_of_other_formulas": [{"formula": "La4Sn3", "space_group": "I-43d", "share_of_atoms": 0.778, "formation_energy_eV_per_atom": -0.931, "structure_is_by_analogy": true}, {"formula": "LaP", "space_group": "Fm-3m", "share_of_atoms": 0.222, "formation_energy_eV_per_atom": -1.823, "structure_is_from": "the Materials Project"}], "energy_above_that_mixture_meV_per_atom": 5}, "notes_on_the_results": {"notes": ["The states at the Fermi level are averaged over about 0.1 eV. Its bands overlap so little that this average may be what gives it most of them, so they and the Sommerfeld coefficient are only rough.", "The relaxed crystal is itself among the listed phases, one built by analogy with a form of La₅Pb₃P.", "No lower state came from starting with parallel spins.", "It has no gap, as the valence and conduction bands overlap, by at least 0.06 eV.", "With spin–orbit coupling it has no gap, as the valence and conduction bands overlap by at least 0.02 eV. Without it there is none, as they overlap by at least 0.06 eV. The two overlaps come from different k-points, so a change in them needn't all be the coupling's.", "Its bands, in r²SCAN, touch or overlap only slightly, and that functional can close a real gap."]}, "run_times": {"relaxation_and_ground_state": ["The learned potential PET-MAD, first guess at the structure, which DFT may not use (18 atoms): 10 s on 4 vCPUs (AMD EPYC).", "r²SCAN single point, 2 runs (18 atoms): 19 s (80 k-points, light settings) and 39 s (36 k-points, spin-polarised) on 4 vCPUs (AMD EPYC).", "r²SCAN single point, 3 runs (18 atoms): from 14 s (189 k-points) to 19 s (80 k-points, spin-polarised, light settings) on 16 vCPUs (AMD EPYC), summing to 51 s.", "r²SCAN relaxation (18 atoms, 80 k-points, 5 steps): 9 s on 16 vCPUs (AMD EPYC).", "r²SCAN single point with band energies, 3 runs (18 atoms, 96 k-points): from 15 s (bands at 18 k-points) to 38 s (bands at 152 k-points) on 16 vCPUs (AMD EPYC), summing to 84 s.", "r²SCAN single point with band energies (18 atoms, 96 k-points, bands at 8 k-points): 39 s on 4 vCPUs (AMD EPYC).", "r²SCAN single point with density of states (18 atoms, 36 k-points, 288-point k-mesh for the density of states): 18 s on 16 vCPUs (AMD EPYC).", "r²SCAN+SOC single point with density of states (18 atoms, 36 k-points, 288-point k-mesh for the density of states): 5.0 min on 16 vCPUs (AMD EPYC).", "r²SCAN+SOC single point with band energies (18 atoms, 36 k-points, bands at 10 k-points): 28 s on 16 vCPUs (AMD EPYC).", "Together these used 2.3 vCPU-hours."]}}